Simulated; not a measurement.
{"formula": "Cu3NbSeS3", "space_group": "R3m", "property": "Seebeck coefficient against doping and temperature", "of": {"carriers": "holes"}, "method": {"name": "Boltzmann equation at a constant relaxation time, on HSE06's bands with spin–orbit coupling, as our own script fitted them to its levels and r²SCAN's", "program": "The DFT code and BoltzTraP2 26.3.1", "known_error": "In our only tests with gaps over 1 eV in r²SCAN, on three oxides and TiCoSb, whose gaps reach 2.2 eV, it fell short of all 14 measured coefficients, typically by a third."}, "notes": ["BoltzTraP2 interpolated the bands from 173 k-points that symmetry leaves distinct, and misses further points near the edges by about 1 meV.", "Each mass is that of one parabolic band with as many holes and the same conductivity or Seebeck coefficient.", "The values without an axis are for grains of all orientations side by side.", "While one sign of carrier conducts, the coefficient depends on how the relaxation time changes with energy, and not on its length. The second set of values has scattering in proportion to the density of states, which in doped crystals missed measurements by more, nearly always falling short, and sometimes had the wrong sign.", "Doping only moves the Fermi level in the static crystal's bands, which is crude at 10²¹ per cm³. Phonon drag and polarons are left out, and whether the crystal can be so doped or so heated isn't calculated.", "The remaining notes are on the crystal's structure and ground state.", "r²SCAN puts Cu's and Ag's filled d levels too high, so such a compound's gap is typically 0.6 to 1.1 eV too narrow, and can close."], "caution": "Some of these results are doubtful; see the notes after them.", "structure": {"cell": {"a": 7.885, "c": 9.412}, "sites": [["Cu", "9b", 0.1637, 0.8363, 0], ["Nb", "3a", 0, 0, 0.1705], ["Se", "3a", 0, 0, 0.4296], ["S", "9b", 0.1743, 0.8257, 0.7528]], "relaxed_in": "r²SCAN", "starting_structure": "a calculated one from the Open Quantum Materials Database"}, "values": {"net_doping_per_cm3": [1e+18, 1e+19, 1e+20, 1e+21], "seebeck_coefficient_microvolt_per_K": {"300 K": [513, 324, 165, 70], "600 K": [653, 456, 269, 118], "900 K": [722, 524, 330, 154]}, "seebeck_coefficient_with_scattering_by_density_of_states_microvolt_per_K": {"300 K": [376, 192, 79, 25], "600 K": [527, 332, 160, 54], "900 K": [612, 415, 227, 82]}, "seebeck_coefficient_by_axis_microvolt_per_K": {"a": {"300 K": [517, 328, 167, 71], "600 K": [656, 459, 271, 120], "900 K": [725, 527, 332, 156]}, "c": {"300 K": [506, 316, 161, 67], "600 K": [648, 451, 264, 114], "900 K": [717, 519, 325, 150]}}, "conductivity_over_relaxation_time_1e18_per_ohm_m_s": {"300 K": [0.036, 0.35, 3.3, 27], "600 K": [0.031, 0.3, 3.0, 26], "900 K": [0.026, 0.26, 2.6, 22]}, "conductivity_over_relaxation_time_by_axis_1e18_per_ohm_m_s": {"a": {"300 K": [0.035, 0.35, 3.3, 28], "600 K": [0.031, 0.31, 3.0, 26], "900 K": [0.027, 0.27, 2.6, 23]}, "c": {"300 K": [0.038, 0.37, 3.3, 26], "600 K": [0.03, 0.3, 2.9, 24], "900 K": [0.025, 0.25, 2.5, 21]}}, "fermi_level_below_the_valence_band_top_eV": {"300 K": [-0.07, -0.01, 0.07, 0.22], "600 K": [-0.23, -0.11, 0.02, 0.2], "900 K": [-0.42, -0.25, -0.06, 0.16]}, "conductivity_mass_in_electron_masses": {"300 K": [0.78, 0.79, 0.86, 1.0], "600 K": [0.92, 0.93, 0.95, 1.1], "900 K": [1.1, 1.1, 1.1, 1.3]}, "seebeck_mass_in_electron_masses": {"300 K": [1.2, 1.2, 1.5, 2.4], "600 K": [1.7, 1.7, 1.8, 2.2], "900 K": [2.0, 2.0, 2.0, 2.1]}, "highest_power_factor_over_relaxation_time_1e10_W_per_m_K2_s": {"300 K": 13, "600 K": 36, "900 K": 54}, "doping_at_that_power_factor_per_cm3": {"300 K": 1e+21, "600 K": 9e+20, "900 K": 9e+20}, "seebeck_coefficient_at_that_power_factor_microvolt_per_K": {"300 K": 70, "600 K": 127, "900 K": 160}, "with_a_coefficient_of_at_least_100_microvolt_per_K": {"highest_power_factor_over_relaxation_time_1e10_W_per_m_K2_s": {"300 K": 11}, "doping_at_that_power_factor_per_cm3": {"300 K": 4e+20}, "seebeck_coefficient_at_that_power_factor_microvolt_per_K": {"300 K": 100}}, "gap_of_these_bands_eV": 2.44}, "ground_state": {"method": "r²SCAN", "program": "dft", "energy_above_hull_meV_per_atom": 0, "magnetic_order": "none"}, "notes_on_the_results": {"notes": ["The bands are r²SCAN's, corrected by a fit to HSE06's own levels at 50 k-points. Near the edges the fit misses a point that is left out of it by about 12 meV, on average.", "The bands have a gap of 2.44 eV, against a gap of 1.72 eV in r²SCAN with spin–orbit coupling.", "Within 0.3 eV of their top, the valence bands have maxima at the zone-boundary point k = (0, 1, 0.5) (one valley), at the zone-boundary point k = (0, 1, 0.5) (one valley, 0.05 eV lower) and at the zone-boundary point k = (0, 1, 0.5) (one valley, 0.13 eV lower). Here k is in the reciprocal axes of the conventional cell. Valleys with a barrier of under 15 meV between them count as one.", "The highest power factor is sought among the dopings of 10¹⁷ to 10²¹ per cm³ that give the coefficient the carriers' own sign, and leave the Fermi level within 0.5 eV of the gap. At 300 K it is still rising at one of those limits. At 300 K its coefficient is under 100 μV/K in size, so the carriers' own conduction of heat would leave a poor thermoelectric."]}, "run_times": {"this_property": ["r²SCAN+SOC single point with band energies, 4 runs (8 atoms, 54 k-points): from 14 s (bands at 35 k-points) to 21 s (bands at 76 k-points) on 16 vCPUs, summing to 70 s.", "r²SCAN+SOC single point with band energies, 2 runs (8 atoms, 54 k-points, bands at 6 k-points): 27 to 89 s each on 4 vCPUs (Intel Xeon).", "Gaussian-process model of a hybrid's correction to the bands, 4 runs: 1 to 3 s each on 4 vCPUs (AMD EPYC), summing to 8 s.", "HSE06+SOC single point with band energies, 3 runs (8 atoms, 3×3×3 k-mesh, light settings): from 3.1 min (bands at 18 k-points) to 5.8 min (bands at 13 k-points) on 16 vCPUs, summing to 13 min.", "BoltzTraP2, band interpolation and Boltzmann transport (8 atoms, 18 bands, 173 irreducible k-points): 8 s on 4 vCPUs (AMD EPYC).", "BoltzTraP2, band interpolation and search for valleys (8 atoms, 18 bands, 173 irreducible k-points): 4 s on 4 vCPUs (AMD EPYC).", "Together these used 3.9 vCPU-hours."]}}